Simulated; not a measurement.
{"formula": "C10H6Cu3N16O4", "space_group": "P2_1/c", "property": "band gap", "method": {"name": "HSE06, without phonons or spin–orbit coupling", "program": "dft", "known_error": "In our tests on nine magnetic oxides of copper, HSE06's gap was always wider than the measured one, by 1.4 eV on average."}, "notes": ["Whether the gap is direct is judged in the zone of the magnetic cell, which is twice as large as the crystal's primitive cell and folds its bands.", "Excitations within a partly filled d shell can absorb light far below this gap.", "The remaining notes are on the crystal's structure and ground state.", "r²SCAN makes azides too stable beside N₂. So an azide can seem stable though the real one would release energy by giving off N₂.", "r²SCAN+rVV10 can choose the wrong magnetic order, or give one to a crystal that really has none."], "values": {"band_gap_eV": 2.92, "gap_type": "direct", "least_direct_gap_eV": 2.92, "sizes_of_the_largest_moments_within_atomic_spheres_μB": {"Cu": 0.7}}, "structure": {"cell": {"a": 7.354, "b": 14.802, "c": 9.167, "beta": 122.14}, "sites": [["Cu", "2a", 0, 0, 0], ["Cu", "4e", 0.1386, 0.0164, 0.705], ["C", "4e", 0.2348, 0.6698, 0.6655], ["C", "4e", 0.3855, 0.1772, 0.6911], ["C", "4e", 0.4217, 0.7198, 0.7583], ["C", "4e", 0.4318, 0.5474, 0.6765], ["C", "4e", 0.4404, 0.0467, 0.1178], ["O", "4e", 0.2724, 0.0911, 0.0346], ["O", "4e", 0.3747, 0.5705, 0.3481], ["N", "4e", 0.0499, 0.0451, 0.2348], ["N", "4e", 0.066, 0.1261, 0.254], ["N", "4e", 0.0787, 0.596, 0.968], ["N", "4e", 0.0856, 0.2028, 0.2724], ["N", "4e", 0.2421, 0.5833, 0.6263], ["N", "4e", 0.2606, 0.5958, 1.0011], ["N", "4e", 0.3824, 0.091, 0.7336], ["N", "4e", 0.4382, 0.5975, 0.0423], ["H", "4e", 0.0781, 0.6972, 0.6251], ["H", "4e", 0.2318, 0.2108, 0.6173], ["H", "4e", 0.4172, 0.7109, 0.2935]], "relaxed_in": "r²SCAN+rVV10", "starting_structure": "a measured one from the Crystallography Open Database"}, "ground_state": {"method": "r²SCAN+rVV10", "program": "dft", "energy_above_hull_meV_per_atom": 362, "band_gap_eV": 1.01, "magnetic_order": "antiferromagnetic"}, "notes_on_the_results": {"notes": ["The remaining notes are on the crystal's structure and ground state.", "Its volume ends 6% smaller than in the measured structure from which it began. The calculation leaves out thermal and zero-point expansion."]}, "run_times": {"this_property": ["HSE06 single point with band energies (156 atoms, 4 k-points, bands at 2 k-points, spin-polarised): 3.7 min on 32 vCPUs (AMD EPYC)."]}}